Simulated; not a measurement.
{"formula": "Fe3TiO6", "space_group": "P1", "property": "refractive index and optical absorption", "method": {"name": "r²SCAN+U by independent particles, moved to HSE06's gap, without excitons, local fields, phonons or spin–orbit coupling", "program": "dft", "known_error": "We have no test on magnets, and in our tests on 54 other crystals with direct gaps over 1.2 eV, it missed the refractive index measured below the gap by 3% on average."}, "notes": ["Those differ slightly, which adds to the error of any difference between the runs, and can by itself fail a check.", "In a magnet one shift for all transitions is crude, and those within an ion's own shell, which colour many such crystals, are missing.", "The onsets share the error of HSE06's gap. In our tests on 44 magnetic insulators of 3d metals, HSE06 missed the measured gap, mostly an edge of absorption, by 0.7 eV on average, and was usually too wide.", "Coordinates of k are in the reciprocal axes of the conventional cell.", "The remaining notes are on the crystal's structure and ground state.", "In our tests on oxides, the gap in r²SCAN with a U missed measured ones by 0.5 eV on average, and was about as often too wide as too narrow.", "r²SCAN+U can choose the wrong magnetic order, or give one to a crystal that really has none.", "With a U, an order of the d orbitals can distort a crystal far more than it really does."], "caution": "Some of these results are doubtful; see the notes after them.", "values": {"refractive_index_at_long_wavelengths": 2.48, "electronic_permittivity": 6.15, "refractive_index_at_589_nm": 2.33, "refractive_index_at_589_nm_by_polarisation": {"at 34° from b": 2.0, "at 45° from c": 2.45, "at 21° from a": 2.51}, "birefringence_at_long_wavelengths": 0.262, "birefringence_at_589_nm": 0.514, "abbe_number": null, "onset_of_direct_absorption_at_1_per_μm_eV": 1.52, "onset_above_band_gap_eV": 0.11, "onset_of_direct_absorption_at_10_per_μm_eV": 1.58, "direct_absorption_at_589_nm_per_μm": 2.2, "efficiency_of_an_ideal_solar_cell_0.5_μm_thick_by_direct_absorption_percent": 26.8}, "structure": {"cell": {"a": 5.073, "b": 5.089, "c": 5.433, "alpha": 116.62, "beta": 90.93, "gamma": 119.75}, "sites": [["Fe", "1a", 0, 0, 0], ["Fe", "1a", 0.2185, 0.433, 0.6345], ["Fe", "1a", 0.7194, 0.4384, 0.1285], ["Ti", "1a", 0.5087, 0.0146, 0.5096], ["O", "1a", 0.1246, 0.5553, 0.3323], ["O", "1a", 0.3282, 0.2333, 0.8158], ["O", "1a", 0.4211, 0.215, 0.3218], ["O", "1a", 0.5992, 0.9127, 0.8181], ["O", "1a", 0.7941, 0.9155, 0.3329], ["O", "1a", 0.9122, 0.4987, 0.8107]], "relaxed_in": "r²SCAN+U (U = 2.5 eV on Fe and 1.4 eV on Ti)", "starting_structure": "a calculated one from the Materials Project"}, "ground_state": {"method": "r²SCAN+U", "program": "dft", "energy_above_hull_meV_per_atom": 20, "magnetic_order": "ferrimagnetic"}, "notes_on_the_results": {"notes": ["Every transition is moved up by 0.47 eV, which makes the least direct gap 1.52 eV, as in HSE06. The band gap in HSE06 is 1.41 eV, and without phonons nothing is absorbed between the two.", "The transition across r²SCAN+U's least direct gap, at a point near k = (0.09, 0.02, −0.36), is weak: its Kane energy 2|p|²/m is 0.08 eV, as a mean over polarisations. No transition at that point up to 3.0 eV higher has a mean Kane energy of 1 eV. But absorption is strong just above that gap, so the transition across the least direct gap doesn't describe the edge.", "Some polarisation reaches 1 per μm at 1.52 eV, and at 1.64 eV all of them do, a spread of 0.12 eV. The first polarisation lies at 36° from b and the last at 19° from a, 89° apart.", "Up to 9 eV, the mean ε₂, smoothed, has peaks of 3.1 at 1.7 eV, 5.6 at 4.3 eV and 6.5 at 5.2 eV.", "Light of 589 nm lies above the direct gap, so the index there is the real part of a complex one, which we haven't tested and which can change fast with the wavelength. The mean index rises by 0.3794 from 656 to 486 nm, for an Abbe number of 3.5, which doesn't count, since the crystal absorbs at or near those wavelengths.", "Sunlight (AM1.5G) offers 32.6 mA/cm² above the band gap of 1.41 eV, of which a film 500 nm thick on a mirror, with no reflection at its front, absorbs 26.4 by direct transitions. With only the radiative loss of a perfect absorber with that gap, a film's efficiency would be 26.8%.", "The remaining notes are on the crystal's structure and ground state.", "The crystal's relaxation began in space group R3 with 10 atoms in the primitive cell, and didn't keep that symmetry."]}, "run_times": {"this_property": ["HSE06 single point with band energies (10 atoms, 4×4×4 k-mesh, bands at 1 k-point, spin-polarised): 54 s on 16 vCPUs (AMD EPYC).", "PBEsol+U single point, 2 runs (10 atoms, 3×3×3 k-mesh, spin-polarised): 9 to 11 s each on 4 vCPUs (AMD EPYC).", "PBEsol+U search for the lowest filling of the orbitals (10 atoms, 3×3×3 k-mesh, spin-polarised, light settings): 36 s on 4 vCPUs (AMD EPYC).", "HSE06 single point with band energies (10 atoms, 4×4×4 k-mesh, bands at 1 k-point, spin-polarised): 3.0 min on 16 vCPUs (AMD EPYC).", "r²SCAN+U single point with independent-particle optics, 2 runs (10 atoms, 448 k-points, spin-polarised): 2.1 min (1 k-point for the optics, 33 empty bands) and 11 min (46 empty bands) on 16 vCPUs (AMD EPYC).", "Together these used 4.7 vCPU-hours."]}}